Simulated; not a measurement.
{"formula": "FeNi5Sb", "space_group": "P4/mmm", "property": "plasma frequency and Fermi velocity", "method": {"name": "r²SCAN", "program": "The DFT code and BoltzTraP2 26.3.1", "known_error": "In our tests on 28 metals, its plasma frequencies missed the measured ones by 13% in the median and were mostly too high, most of all in the magnets Fe and FeSn, at 1.7 and 2.6 times the measured."}, "notes": ["BoltzTraP2 interpolated the bands from 1805 irreducible k-points. The sums over the Fermi surface are at 300 K, without spin–orbit coupling. The plasma frequency is Drude's, unscreened. All electrons are taken to have one mean free path λ, which isn't calculated. Correlations that make electrons heavier are left out.", "These are the figures of the magnetic order that is given, and can change much with that order.", "The remaining notes are on the crystal's structure and ground state.", "r²SCAN puts the magnetic metals Cr, Fe and Co too low in energy beside many of their compounds, so one that has been made can seem unstable, most of all where that element is among its competing phases.", "r²SCAN can give a metal moments that are too large, or that the real one lacks, and can choose the wrong order."], "values": {"plasma_frequency_eV": 2.43, "rms_fermi_velocity_1e5_m_per_s": 2.25, "resistivity_times_mean_free_path_1e-16_ohm_m2": 22.4, "lowest_plasma_frequency_eV": 1.85, "highest_plasma_frequency_eV": 2.68, "resistivity_times_mean_free_path_along_best_axis_1e-16_ohm_m2": 18.3, "resistivity_times_mean_free_path_along_worst_axis_1e-16_ohm_m2": 41.0}, "structure": {"cell": {"a": 3.551, "c": 7.146}, "sites": [["Fe", "1a", 0, 0, 0], ["Ni", "1c", 0.5, 0.5, 0], ["Ni", "4i", 0, 0.5, 0.2395], ["Sb", "1d", 0.5, 0.5, 0.5]], "relaxed_in": "r²SCAN", "starting_structure": "a calculated one from the Alexandria database"}, "ground_state": {"method": "r²SCAN", "program": "dft", "energy_above_hull_meV_per_atom": 91, "magnetic_order": "antiferromagnetic"}, "notes_on_the_results": {"notes": ["The plasma frequency is 2.68 eV in the ab plane and 1.85 along c, with a root mean square of 2.43. On their own k-mesh, these sums have 0.58 states per eV and atom at the Fermi level.", "The resistivity times λ is 18.3 × 10⁻¹⁶ Ω m² in the ab plane and 41.0 along c, with a harmonic mean of 22.4."]}, "run_times": {"this_property": ["r²SCAN single point with band energies, 16 runs (14 atoms, 484 k-points, spin-polarised): from 14 s (bands at 56 k-points) to 97 s (bands at 320 k-points) on 16 vCPUs, summing to 12 min.", "BoltzTraP2, band interpolation and Boltzmann transport, 5 runs (14 atoms, 22 bands): from 4 s (56 irreducible k-points) to 33 s (1,805 irreducible k-points) on 4 vCPUs (Intel Xeon), summing to 57 s.", "Together these used 3.4 vCPU-hours."]}}